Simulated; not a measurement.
{"formula": "MgSn2Te4", "space_group": "C2/m", "property": "band gap", "method": {"name": "HSE06, without phonons or spin–orbit coupling, but for the values that name the coupling", "program": "dft"}, "notes": ["HSE06's band edges were sought on its k-mesh, at points where the ground state's bands lie at or near their edges, and where its own levels pointed to a narrower gap. So a place that symmetry doesn't fix is usually taken from those bands, and is only rough.", "The change that spin–orbit coupling makes to the gap is from HSE06 made self-consistent with it.", "In our tests on 16 gaps under 4 eV, HSE06 with the coupling was 0.2 eV narrower than measured on average, and it can be 1 eV narrower in an ionic crystal.", "Coordinates of k are in the reciprocal axes of the conventional cell."], "values": {"band_gap_eV": 0.25, "gap_type": "indirect", "valence_top_at": "near k = (0.01, 0, −0.32)", "conduction_bottom_at": "near k = (0.99, 0.41, −0.5)", "least_direct_gap_eV": 0.62, "least_direct_gap_at": "near k = (0.1, 0, 0.21)", "band_gap_with_spin_orbit_eV": 0.19, "least_direct_gap_with_spin_orbit_eV": 0.56}, "structure": {"cell": {"a": 14.87, "b": 4.421, "c": 7.045, "beta": 110.71}, "sites": [["Mg", "2a", 0, 0, 0], ["Sn", "4i", 0.2813, 0, 0.3025], ["Te", "4i", 0.0857, 0, 0.4536], ["Te", "4i", 0.3677, 0, 0.998]], "relaxed_in": "r²SCAN+rVV10", "starting_structure": "a calculated one from the Alexandria database"}, "ground_state": {"method": "r²SCAN+rVV10", "program": "dft", "energy_above_hull_meV_per_atom": 49, "band_gap_eV": 0.1, "band_gap_with_spin_orbit_eV": 0.0, "magnetic_order": "none"}, "notes_on_the_results": {"on_the_method": {"known_error": "In our tests on 27 semiconductors to which it gave under 1 eV, HSE06 missed the measured gap by 0.2 eV on average."}}, "run_times": {"this_property": ["HSE06 single point with band energies, 11 runs (7 atoms): from 23 s (36 k-points, bands at 14 k-points) to 63 s (72 k-points, bands at 15 k-points) on 16 vCPUs (AMD EPYC), summing to 6.5 min.", "HSE06+SOC single point with band energies, 3 runs (7 atoms, 48 k-points): from 2.5 min (bands at 4 k-points) to 4.2 min (bands at 14 k-points) on 16 vCPUs (AMD EPYC), summing to 10 min.", "Together these used 4.5 vCPU-hours."]}}